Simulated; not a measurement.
{"formula": "GeO2N", "space_group": "Pm", "property": "electronic permittivity and Born charges", "method": {"name": "HSE06 perturbation theory, with the ions held, on the structure from r²SCAN+rVV10", "program": "dft", "known_error": "In our tests of HSE06 on 19 crystals without moments, the electronic permittivity was typically 2% from the measured one, and at worst 35% too low."}, "notes": ["The indices and the reflectance, at normal incidence, hold well below the gap and above the vibrations, and the polarisability is by Clausius and Mossotti's relation. A single permittivity is a mean over directions, and the single index and the reflectance follow from the mean electronic permittivity. The principal indices are listed lowest first, and the birefringence is their spread.", "Tensors have x along a and y in the plane of a and b, and a Born tensor is that of the atom at its site's listed position, with a row for each direction of the field. An element's sites are numbered in the structure's order.", "The structure's stability wasn't tested in HSE06.", "The remaining notes are on the crystal's structure and ground state.", "The gap in r²SCAN+rVV10 is typically 20 to 30% too narrow, by our tests."], "values": {"electronic_permittivity": 2.5, "refractive_index": 1.58, "principal_refractive_indices": [1.501, 1.606, 1.638], "birefringence": 0.138, "reflectance_below_the_gap": 0.051, "electronic_polarisability_Å3_per_formula_unit": 4.52, "electronic_permittivity_tensor": [[2.57, 0, 0.04], [0, 2.68, 0], [0.04, 0, 2.26]], "born_charges_e": [{"site": "Ge1", "mean": 3.14, "tensor": [[3.36, 0, -0.54], [0, 3.81, 0], [0.11, 0, 2.25]]}, {"site": "Ge2", "mean": 3.17, "tensor": [[3.42, 0, 0.64], [0, 3.8, 0], [-0.07, 0, 2.28]]}, {"site": "O1", "mean": -1.59, "tensor": [[-2.27, 0, 0.77], [0, -1.27, 0], [0.46, 0, -1.24]]}, {"site": "O2", "mean": -1.59, "tensor": [[-2.27, 0, -0.83], [0, -1.27, 0], [-0.46, 0, -1.22]]}, {"site": "O3", "mean": -1.56, "tensor": [[-1.11, 0, 0.07], [0, -2.55, 0], [-0.05, 0, -1.01]]}, {"site": "O4", "mean": -1.56, "tensor": [[-1.13, 0, -0.07], [0, -2.55, 0], [0.06, 0, -1.01]]}, {"site": "N1", "mean": 0.02, "tensor": [[0.05, 0, 0.01], [0, 0.02, 0], [-0.03, 0, 0]]}, {"site": "N2", "mean": -0.04, "tensor": [[-0.06, 0, -0.05], [0, 0, 0], [-0.02, 0, -0.05]]}]}, "structure": {"cell": {"a": 4.896, "b": 2.972, "c": 8.047, "beta": 104.69}, "sites": [["Ge", "1a", 0, 0, 0], ["Ge", "1a", 0.3954, 0, 0.748], ["O", "1a", 0.0652, 0, 0.7953], ["O", "1a", 0.6303, 0, 0.9533], ["O", "1b", 0.1224, 0.5, 0.1113], ["O", "1b", 0.4326, 0.5, 0.6385], ["N", "1a", 0.6485, 0, 0.3488], ["N", "1a", 0.8746, 0, 0.4114]], "relaxed_in": "r²SCAN+rVV10", "starting_structure": "a calculated one from the Alexandria database"}, "ground_state": {"method": "r²SCAN+rVV10", "program": "dft", "energy_above_hull_meV_per_atom": 147, "magnetic_order": "none"}, "notes_on_the_results": {"notes": ["Light that passes straight through the layers has indices of 1.603 and 1.638, which differ by 0.035."]}, "run_times": {"this_property": ["HSE06 single point (8 atoms, 24 k-points): 6 s on 16 vCPUs (AMD EPYC).", "HSE06 DFPT permittivity and Born charges with their ground state (8 atoms, 24 k-points, further k-points of its own for the field's response): 16 s on 16 vCPUs (AMD EPYC).", "Together these used 5.9 vCPU-minutes."]}}